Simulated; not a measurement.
{"formula": "EuCm3V4O16", "space_group": "C222", "property": "band gap", "method": {"name": "HSE06, without phonons or spin–orbit coupling", "program": "dft", "known_error": "We have no test on such magnets, and in our tests on four magnetic dioxides of actinides HSE06 missed the measured gap by 0.3 eV on average."}, "notes": ["Whether the gap is direct is left open, since the calculated cell is nearly 2 copies of a smaller one, whose bands it folds together.", "HSE06 with spin–orbit coupling isn't set up here for magnets.", "Spin–orbit coupling, which is left out, splits a partly filled f shell, and may change this gap markedly.", "The remaining notes are on the crystal's structure and ground state.", "Nearly all the compounds of Cm from which the hull is built are copies of like elements' compounds, so a missing competing phase is likelier than usual.", "r²SCAN puts Eu's filled 4f levels too high, which narrows the gap of a compound of divalent Eu or closes it, and its volume can be 5% too small. It also binds trivalent Eu too weakly, by about 0.6 eV for each Eu atom beyond its usual error, in our test against measurement.", "The ground state's two gaps alone don't show whether spin–orbit coupling has inverted the bands.", "r²SCAN can choose the wrong magnetic order, or give one to a crystal that really has none."], "caution": "The crystal's structure or ground state is in some doubt; see the notes after the results.", "values": {"band_gap_eV": 3.01, "gap_type": null, "least_direct_gap_eV": null, "band_gap_with_spin_orbit_eV": null}, "structure": {"cell": {"a": 6.401, "b": 10.299, "c": 10.314}, "sites": [["Eu", "2a", 0, 0, 0], ["Cm", "2c", 0.5, 0, 0.5], ["Cm", "4k", 0.25, 0.25, 0.2489], ["V", "2b", 0, 0.5, 0], ["V", "2d", 0, 0, 0.5], ["V", "4k", 0.25, 0.25, 0.7513], ["O", "8l", 0.0809, 0.3408, 0.6603], ["O", "8l", 0.0803, 0.1591, 0.8416], ["O", "8l", 0.1704, 0.4092, 0.0898], ["O", "8l", 0.1694, 0.0908, 0.4094]], "relaxed_in": "r²SCAN", "starting_structure": "a guess, made by putting other elements into another crystal's structure, with its cell estimated from like compounds, by learned potentials and a fit to DFT's volumes"}, "ground_state": {"method": "r²SCAN", "program": "dft", "energy_above_hull_meV_per_atom": 0, "band_gap_eV": 0.21, "band_gap_with_spin_orbit_eV": 0.06, "magnetic_order": "ferrimagnetic", "kind_of_order_is_decided_in_this_method": false}, "notes_on_the_results": {"notes": ["The remaining notes are on the crystal's structure and ground state.", "Its Eu has a moment of about 6 μB, which marks it as trivalent, or nearly so. The real trivalent ion has no moment in its ground state, since its orbital moment, which is left out here, cancels its spin. r²SCAN also puts its one empty majority-spin 4f level at or just above the Fermi level, which closes any real gap or makes it far too narrow.", "The magnetic order is undecided, since the lowest states are too close to rank with confidence.", "The gap depends on the order: in r²SCAN and on the same k-points, another state, with opposed spins and no net moment, has a gap that is 0.06 eV narrower."]}, "run_times": {"this_property": ["HSE06 single point with band energies (24 atoms, 24 k-points, bands at 3 k-points, spin-polarised): 11 min on 16 vCPUs (Intel Xeon)."]}}